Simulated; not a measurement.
{"formula": "CsICl2", "space_group": "R-3m", "property": "effective masses", "method": {"name": "r²SCAN+rVV10 without spin–orbit coupling or phonons, as the bare bands' conductivity masses, averaged over each edge's carriers at 300 K", "program": "The DFT code and BoltzTraP2 26.3.1", "known_error": "We have no test on bands as narrow as its holes', whose masses depend strongly on the functional, and whose real carriers often hop as small polarons, while in our tests the electrons' masses of 12 semiconductors were 8% off HSE06's."}, "notes": ["A carrier's mass is the harmonic mean over directions.", "The distance to the next band is the least at one k-point, among the states within 0.1 eV of the edge.", "Spin–orbit coupling on its heavy atoms can change the masses markedly.", "Spin–orbit coupling splits a degenerate valence top, and can make the holes' density-of-states mass lighter.", "Coordinates of k are in the reciprocal axes of the conventional cell.", "The remaining notes are on the crystal's structure and ground state.", "A crystal with this formula and space group has been made, but this one began from another, predicted structure, and needn't have the same arrangement of atoms.", "The gap of a halide in r²SCAN+rVV10 is typically 25 to 35% too narrow, by our tests.", "With spin–orbit coupling a gap in r²SCAN+rVV10 is usually too narrow, so it needn't be nearer the real one than the gap without."], "structure": {"cell": {"a": 5.716, "c": 21.697}, "sites": [["Cs", "3a", 0, 0, 0], ["I", "3b", 0, 0, 0.5], ["Cl", "6c", 0, 0, 0.3818]], "relaxed_in": "r²SCAN+rVV10", "starting_structure": "a calculated one from the Alexandria database"}, "values": {"electron_mass_mₑ": 1.9, "electron_masses_by_direction_mₑ": {"in the ab plane": 2.8, "along c": 1.1}, "electron_density_of_states_mass_mₑ": 1.8, "effective_density_of_conduction_states_at_300_K_per_cm3": 6.1e+19, "conduction_bottom_at": "zone-boundary point k = (0, 0, 1.5)", "distance_to_the_next_conduction_band_eV": 2.18, "hole_mass_mₑ": 3.3, "hole_masses_by_direction_mₑ": {"in the ab plane": 6.4, "along c": 1.7}, "hole_density_of_states_mass_mₑ": 5.7, "effective_density_of_valence_states_at_300_K_per_cm3": 3.4e+20, "valence_top_at": "Γ", "distance_to_the_next_valence_band_eV": 0.0}, "ground_state": {"method": "r²SCAN+rVV10", "program": "dft", "energy_above_hull_meV_per_atom": 104, "magnetic_order": "none"}, "notes_on_the_results": {"notes": ["Two bands meet at the valence top, to within 5 meV.", "The remaining notes are on the crystal's structure and ground state.", "The crystal lies 104 meV per atom above another structure of this formula, a measured one (COD 2106471) in space group R-3m too but with its atoms arranged differently."]}, "run_times": {"this_property": ["r²SCAN+rVV10 single point with band energies, 3 runs (4 atoms, 4×4×4 k-mesh): from 8 s (bands at 82 k-points) to 11 s (bands at 172 k-points) on 4 vCPUs (Intel Xeon), summing to 28 s.", "r²SCAN+rVV10 single point with band energies, 2 runs (4 atoms, 4×4×4 k-mesh, bands at 320 k-points): 7 to 8 s each on 16 vCPUs (Intel Xeon).", "BoltzTraP2, band interpolation and Boltzmann transport (4 atoms, 3 bands, 246 irreducible k-points): 5 s on 4 vCPUs (AMD EPYC).", "Together these used 6.2 vCPU-minutes."]}}